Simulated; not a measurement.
{"material": "Rh₂Sb on SiGe(001)", "family": "metallic compounds on silicon and germanium", "design": {"semiconductor": "SiGe", "face": "(001)", "contact": "Rh2Sb"}, "name": "Rh₂Sb on SiGe(001)", "semiconductor": "SiGe", "semiconductor_face": "(001)", "contact": "Rh2Sb", "contact_structure": "relaxed from COD 7222905", "contact_space_group": "Pnma", "spin": "none, so any magnetic order is left out", "terminating_element": null, "segregated_element": null, "method": "Periodic cells of alternating semiconductor and contact, each with two interfaces and its own orientation of the contact, which takes the strain. The learned potential PET-MAD chose each cell's endings and arrangement. Our DFT code then relaxed all but the semiconductor's middle in r²SCAN (PAW, 480 eV). A barrier joins r²SCAN's Fermi level to the bulk's HSE06 band edges through the electrostatic potential in that middle, with spin–orbit coupling in the valence edge. It and the interface energy are means of the cell's two interfaces. The interface energy is against the bulk semiconductor and the strained contact, whose strain energy is the learned potential's, at the chemical potentials given, which are in the middle of any range that is left free, and against the pure element for any added atoms. That with no reservoir has each cell at the potentials that favour it least, of those that the two crystals allow. A relaxation has settled once its forces are under 0.12 eV/Å and the next step promises under 0.03 eV, or once they are under 0.35 eV/Å and two steps have gained under 0.03 eV.", "check_against_measurements": {"summary": "This method failed its comparison with measurements on such contacts. Against published barriers of 12 compound contacts on Si and Ge, half of them sputtered nitrides and most with one reading, it was 0.30 eV off (root mean square). The difference between two contacts was 0.36 eV off, which is worse than the 0.26 eV of predicting none, and had the right sign in only 7 of 18 pairs that differ by 0.2 eV or more. Three of the nitrides, including the worst miss, had an amorphous layer at the interface, which the calculation lacks, but it fails without them too. SiGe and interface energies are unchecked. So these values are this method's, and aren't known to be a real contact's.", "properties": {}}, "notes": ["every interface is clean and at 0 K; the search lets the outer 3 to 4 Å of each crystal mix, which for a reactive metal can take up most or all of the contact, as that may be only 11 Å thick", "the search is short and can miss the lowest arrangement, and the barriers have no image lowering or band bending", "the k-mesh is shifted to leave out the zone's centre, so states at a band's very edge aren't sampled; a negative barrier means that the Fermi level lies in the band, and its size is rough", "VASP supplied the band edges' small steps from the k-mesh to the true extrema, and the spin–orbit shift", "SiGe is an ordered crystal, which stands for the alloy with equal parts"], "caution": "Some of these results are doubtful; see the notes after them.", "electron_barrier_eV": 0.8, "hole_barrier_eV": 0.24, "hse06_band_gap_eV": 1.03, "interface_energy_J_per_m2": -0.59, "interface_energy_with_no_reservoir_J_per_m2": -0.38, "values_are": "means over the cells", "cells_without_a_result": 0, "barrier_standard_error_eV": 0.08, "barrier_standard_error_is": "from the 0.14 eV by which such a contact's cells usually scatter", "chemical_potentials_against_the_elements_eV": {"Si": 0.01, "Ge": 0.01, "Rh": -0.27, "Sb": -0.56}, "cells": [{"contact_face": "(001)", "contact_strains_percent": [1.4, -6.0], "area_angstrom2": 92.2, "formula": "Ge53Rh73Sb32Si62", "electron_barrier_eV": 0.83, "hole_barrier_eV": 0.2, "interface_energy_J_per_m2": -0.83, "rough_electron_barriers_at_the_semiconductors_upper_and_lower_faces_from_the_field_in_its_middle_eV": [0.89, 0.78], "depth_of_the_deepest_atom_whose_bonding_differs_from_the_bulks_angstrom": 4.2, "k_mesh": [4, 2, 1], "largest_force_eV_per_angstrom": 0.099, "relaxation_settled": true, "thickest_mixed_layer_angstrom": 4.1, "contact_atoms": 105, "contact_atoms_over_3.6_angstrom_from_the_semiconductors": 61, "structure_from_the_learned_potential": {"lattice_angstrom": [[7.841, 0.0, 0.0], [0.0, 11.762, 0.0], [0.378, 3.01, 44.157]], "species": ["Rh", "Rh", "Sb", "Sb", "Sb", "Sb", "Rh", "Rh", "Rh", "Rh", "Si", "Rh", "Si", "Rh", "Si", "Rh", "Si", "Si", "Ge", "Si", "Rh", "Si", "Rh", "Rh", "Rh", "Rh", "Rh", "Ge", "Rh", "Ge", "Ge", "Ge", "Si", "Si", "Si", "Si", "Si", "Si", "Ge", "Ge", "Ge", "Ge", "Ge", "Ge", "Si", "Si", "Si", "Si", "Si", "Si", "Ge", "Ge", "Ge", "Ge", "Ge", "Ge", "Si", "Si", "Si", "Si", "Si", "Si", "Ge", "Ge", "Ge", "Ge", "Ge", "Ge", "Si", "Si", "Si", "Si", "Si", "Si", "Ge", "Ge", "Ge", "Ge", "Ge", "Ge", "Si", "Si", "Si", "Si", "Si", "Si", "Ge", "Ge", "Ge", "Ge", "Ge", "Ge", "Si", "Si", "Si", "Si", "Si", "Si", "Ge", "Ge", "Ge", "Ge", "Ge", "Ge", "Si", "Si", "Si", "Si", "Si", "Si", "Ge", "Ge", "Ge", "Ge", "Ge", "Ge", "Si", "Si", "Si", "Si", "Si", "Ge", "Rh", "Rh", "Si", "Ge", "Rh", "Si", "Ge", "Rh", "Si", "Rh", "Rh", "Si", "Ge", "Rh", "Rh", "Si", "Ge", "Ge", "Rh", "Si", "Rh", "Rh", "Rh", "Si", "Rh", "Rh", "Rh", "Si", "Sb", "Sb", "Sb", "Sb", "Rh", "Rh", "Sb", "Sb", "Sb", "Sb", "Rh", "Rh", "Rh", "Rh", "Rh", "Rh", "Rh", "Rh", "Sb", "Sb", "Sb", "Sb", "Rh", "Rh", "Rh", "Rh", "Rh", "Rh", "Rh", "Rh", "Sb", "Sb", "Sb", "Sb", "Rh", "Rh", "Rh", "Rh", "Rh", "Rh", "Rh", "Rh", "Sb", "Sb", "Sb", "Sb", "Rh", "Rh", "Rh", "Rh", "Rh", "Rh", "Rh", "Rh", "Sb", "Sb", "Sb", "Sb", "Rh", "Rh", "Rh", "Rh", "Rh", "Rh", "Rh", "Rh", "Sb", "Sb", "Sb", "Sb"], "cartesian_positions_angstrom": [[7.686, 10.864, -15.572], [3.757, 11.049, -15.251], [1.633, 4.655, -14.737], [5.76, 4.86, -14.72], [1.827, 9.809, -14.197], [5.722, 9.942, -14.15], [1.607, 0.959, -14.032], [3.801, 2.997, -13.858], [6.219, 1.227, -13.506], [5.904, 7.367, -13.778], [3.874, 0.648, -13.182], [7.64, 4.754, -12.798], [0.371, 2.487, -12.694], [7.682, 10.798, -12.64], [5.722, 3.216, -12.435], [4.472, 5.353, -12.39], [2.422, 4.206, -12.194], [3.938, 7.713, -11.974], [-0.086, 7.758, -12.124], [1.766, 11.536, -11.77], [1.972, 9.105, -11.696], [5.838, 11.725, -11.53], [2.447, 1.958, -11.533], [5.754, 9.134, -11.508], [1.935, 6.316, -11.365], [7.664, 1.243, -10.705], [3.807, 11.142, -10.716], [7.68, 5.595, -10.387], [5.917, 3.763, -10.244], [4.072, 5.624, -10.065], [4.134, 1.778, -9.865], [7.739, 10.33, -10.129], [2.194, 9.789, -9.3], [1.621, 1.888, -9.191], [5.403, 9.882, -9.238], [1.93, 5.846, -8.985], [5.996, 5.997, -8.791], [6.315, 1.866, -8.871], [1.97, 11.72, -7.734], [1.977, 7.893, -7.713], [1.918, 3.823, -7.709], [5.886, -0.095, -7.566], [5.811, 8.054, -7.613], [5.965, 3.93, -7.515], [3.885, 0.006, -6.261], [3.896, 3.891, -6.285], [3.872, 7.848, -6.23], [0.046, -0.036, -6.253], [0.073, 3.924, -6.192], [0.003, 7.896, -6.292], [3.921, 1.96, -4.852], [3.921, 5.881, -4.852], [3.921, 9.802, -4.852], [0.0, 1.96, -4.852], [0.0, 5.881, -4.852], [0.0, 9.802, -4.852], [5.881, 9.802, -3.465], [5.881, 1.96, -3.465], [5.881, 5.881, -3.465], [1.96, 9.802, -3.465], [1.96, 1.96, -3.465], [1.96, 5.881, -3.465], [5.881, 0.0, -2.079], [5.881, 3.921, -2.079], [5.881, 7.841, -2.079], [1.96, 0.0, -2.079], [1.96, 3.921, -2.079], [1.96, 7.841, -2.079], [0.0, 7.841, -0.693], [0.0, 0.0, -0.693], [0.0, 3.921, -0.693], [3.921, 7.841, -0.693], [3.921, 0.0, -0.693], [3.921, 3.921, -0.693], [0.0, 9.802, 0.693], [0.0, 1.96, 0.693], [0.0, 5.881, 0.693], [3.921, 9.802, 0.693], [3.921, 1.96, 0.693], [3.921, 5.881, 0.693], [1.96, 5.881, 2.079], [1.96, 9.802, 2.079], [1.96, 1.96, 2.079], [5.881, 5.881, 2.079], [5.881, 9.802, 2.079], [5.881, 1.96, 2.079], [1.96, 7.841, 3.465], [1.96, 0.0, 3.465], [1.96, 3.921, 3.465], [5.881, 7.841, 3.465], [5.881, 0.0, 3.465], [5.881, 3.921, 3.465], [3.921, 3.921, 4.852], [3.921, 7.841, 4.852], [3.921, 0.0, 4.852], [7.841, 3.921, 4.852], [7.841, 7.841, 4.852], [7.841, 0.0, 4.852], [3.893, 5.892, 6.291], [3.923, 9.791, 6.206], [3.92, 1.952, 6.262], [7.845, 5.874, 6.254], [7.876, 9.809, 6.235], [7.841, 1.962, 6.226], [5.877, 9.795, 7.57], [5.909, 1.961, 7.643], [2.01, 9.786, 7.638], [5.89, 5.9, 7.658], [1.929, 1.915, 7.645], [1.916, 5.886, 7.739], [5.83, 3.936, 9.024], [5.938, 11.72, 8.966], [1.932, 3.851, 9.062], [5.987, 7.888, 9.006], [1.996, 11.723, 9.042], [1.831, 7.885, 9.111], [3.873, 3.716, 10.514], [4.012, 0.279, 10.394], [0.022, 11.101, 10.337], [7.781, 3.747, 10.462], [7.828, 8.684, 10.564], [4.128, 6.002, 11.304], [5.416, 8.116, 11.37], [2.55, 8.115, 11.521], [3.954, 9.992, 11.51], [6.709, 1.949, 11.703], [4.195, 1.986, 12.049], [7.563, 5.313, 12.185], [2.047, 1.009, 12.599], [1.921, 4.016, 12.464], [1.651, 9.94, 12.883], [7.76, -0.088, 12.573], [0.077, 7.591, 12.672], [2.003, 6.332, 13.084], [6.02, 9.895, 13.074], [3.742, 11.176, 13.711], [5.66, 5.943, 13.4], [4.152, 7.821, 13.407], [3.973, 4.204, 13.842], [5.67, 0.826, 14.005], [6.231, 3.14, 13.946], [0.688, 2.999, 14.178], [2.771, 2.11, 14.732], [0.332, 5.416, 14.632], [0.106, 9.779, 14.667], [6.932, 7.555, 14.827], [3.252, 6.438, 15.082], [0.016, 0.941, 15.195], [5.016, 8.825, 15.375], [2.027, -0.215, 15.336], [2.182, 8.813, 15.94], [6.261, 4.437, 16.227], [2.094, 4.289, 16.268], [6.285, 10.864, 16.508], [3.632, 10.915, 16.921], [4.169, 5.004, 17.568], [0.109, 7.29, 17.859], [0.22, 1.668, 17.673], [4.272, 7.486, 17.725], [3.967, 1.736, 17.515], [2.164, 8.922, 18.531], [2.069, 3.24, 18.626], [6.118, 9.148, 18.454], [6.081, 3.168, 18.503], [2.101, 6.175, 19.318], [2.092, 0.331, 19.131], [6.074, 6.15, 19.411], [5.996, 0.304, 18.9], [0.144, 10.556, 19.889], [0.163, 4.555, 20.006], [4.07, 10.524, 19.858], [4.076, 4.548, 20.12], [0.16, 7.971, 20.399], [0.095, 1.895, 20.349], [4.104, 7.942, 20.372], [4.119, 1.93, 20.281], [2.123, 9.786, 21.412], [2.091, 3.815, 21.565], [6.027, 9.796, 21.44], [6.066, 3.823, 21.546], [2.127, 7.207, 21.851], [2.135, 1.279, 21.842], [6.046, 7.226, 21.912], [6.006, 1.286, 21.922], [0.158, 11.499, 22.515], [0.156, 5.621, 22.567], [4.065, 11.478, 22.541], [4.084, 5.627, 22.575], [0.172, 8.6, 23.402], [0.141, 2.621, 23.456], [4.06, 8.591, 23.41], [4.086, 2.632, 23.462], [2.114, 10.186, 24.041], [2.104, 4.184, 24.151], [6.041, 10.139, 24.086], [6.038, 4.244, 24.119], [2.106, 6.769, 24.431], [2.129, 0.935, 24.528], [6.042, 6.844, 24.5], [6.025, 0.889, 24.542], [0.187, 10.728, 25.68], [0.141, 5.011, 25.587], [4.052, 10.68, 25.693], [4.073, 5.087, 25.522], [0.208, 7.671, 25.944], [0.154, 1.616, 26.027], [4.022, 7.711, 25.947], [4.084, 1.602, 26.084], [2.111, 9.108, 27.258], [2.148, 3.272, 26.708], [6.058, 9.097, 26.945], [6.013, 3.291, 26.697], [2.027, 6.15, 27.384], [2.201, 0.213, 27.547], [6.04, 6.253, 27.433], [5.984, 0.271, 27.556], [0.149, 10.513, 28.331], [0.073, 4.63, 28.218], [4.152, 10.359, 28.402], [4.066, 4.675, 28.053]]}, "structure_relaxed_in_r2scan": {"lattice_angstrom": [[7.841, 0.0, 0.0], [0.0, 11.762, 0.0], [0.328, 3.048, 44.163]], "species": ["Rh", "Rh", "Sb", "Sb", "Sb", "Sb", "Rh", "Rh", "Rh", "Rh", "Si", "Rh", "Si", "Rh", "Si", "Rh", "Si", "Si", "Ge", "Si", "Rh", "Si", "Rh", "Rh", "Rh", "Rh", "Rh", "Ge", "Rh", "Ge", "Ge", "Ge", "Si", "Si", "Si", "Si", "Si", "Si", "Ge", "Ge", "Ge", "Ge", "Ge", "Ge", "Si", "Si", "Si", "Si", "Si", "Si", "Ge", "Ge", "Ge", "Ge", "Ge", "Ge", "Si", "Si", "Si", "Si", "Si", "Si", "Ge", "Ge", "Ge", "Ge", "Ge", "Ge", "Si", "Si", "Si", "Si", "Si", "Si", "Ge", "Ge", "Ge", "Ge", "Ge", "Ge", "Si", "Si", "Si", "Si", "Si", "Si", "Ge", "Ge", "Ge", "Ge", "Ge", "Ge", "Si", "Si", "Si", "Si", "Si", "Si", "Ge", "Ge", "Ge", "Ge", "Ge", "Ge", "Si", "Si", "Si", "Si", "Si", "Si", "Ge", "Ge", "Ge", "Ge", "Ge", "Ge", "Si", "Si", "Si", "Si", "Si", "Ge", "Rh", "Rh", "Si", "Ge", "Rh", "Si", "Ge", "Rh", "Si", "Rh", "Rh", "Si", "Ge", "Rh", "Rh", "Si", "Ge", "Ge", "Rh", "Si", "Rh", "Rh", "Rh", "Si", "Rh", "Rh", "Rh", "Si", "Sb", "Sb", "Sb", "Sb", "Rh", "Rh", "Sb", "Sb", "Sb", "Sb", "Rh", "Rh", "Rh", "Rh", "Rh", "Rh", "Rh", "Rh", "Sb", "Sb", "Sb", "Sb", "Rh", "Rh", "Rh", "Rh", "Rh", "Rh", "Rh", "Rh", "Sb", "Sb", "Sb", "Sb", "Rh", "Rh", "Rh", "Rh", "Rh", "Rh", "Rh", "Rh", "Sb", "Sb", "Sb", "Sb", "Rh", "Rh", "Rh", "Rh", "Rh", "Rh", "Rh", "Rh", "Sb", "Sb", "Sb", "Sb", "Rh", "Rh", "Rh", "Rh", "Rh", "Rh", "Rh", "Rh", "Sb", "Sb", "Sb", "Sb"], "cartesian_positions_angstrom": [[7.697, 10.872, -15.581], [3.784, 11.021, -15.295], [1.625, 4.614, -14.713], [5.804, 4.815, -14.71], [1.838, 9.842, -14.175], [5.735, 9.911, -14.136], [1.626, 0.938, -14.034], [3.718, 2.978, -13.906], [6.033, 1.173, -13.71], [5.908, 7.309, -13.742], [3.821, 0.584, -13.151], [7.633, 4.565, -12.724], [0.254, 2.252, -12.654], [7.682, 10.979, -12.68], [5.628, 3.146, -12.511], [4.355, 5.306, -12.448], [2.295, 4.178, -12.194], [3.919, 7.716, -11.963], [-0.114, 7.707, -12.053], [1.772, 11.539, -11.686], [1.921, 9.135, -11.709], [5.877, 11.882, -11.555], [2.508, 1.952, -11.54], [5.756, 9.17, -11.56], [1.901, 6.306, -11.382], [7.814, 1.141, -10.569], [3.86, 11.149, -10.773], [7.693, 5.513, -10.337], [5.869, 3.667, -10.327], [4.027, 5.581, -10.108], [4.15, 1.716, -9.757], [7.743, 10.189, -10.209], [2.246, 9.801, -9.268], [1.748, 1.952, -9.121], [5.38, 9.836, -9.249], [1.9, 5.874, -8.985], [5.951, 6.028, -8.847], [6.409, 1.911, -8.848], [1.957, 11.726, -7.718], [1.988, 7.909, -7.695], [1.942, 3.873, -7.669], [5.862, -0.099, -7.615], [5.807, 8.044, -7.598], [5.954, 3.956, -7.541], [3.885, -0.005, -6.251], [3.91, 3.903, -6.264], [3.876, 7.842, -6.215], [0.018, -0.037, -6.259], [0.062, 3.933, -6.194], [0.008, 7.9, -6.284], [3.921, 1.96, -4.852], [3.921, 5.881, -4.852], [3.921, 9.802, -4.852], [0.0, 1.96, -4.852], [0.0, 5.881, -4.852], [0.0, 9.802, -4.852], [5.881, 9.802, -3.465], [5.881, 1.96, -3.465], [5.881, 5.881, -3.465], [1.96, 9.802, -3.465], [1.96, 1.96, -3.465], [1.96, 5.881, -3.465], [5.881, 0.0, -2.079], [5.881, 3.921, -2.079], [5.881, 7.841, -2.079], [1.96, 0.0, -2.079], [1.96, 3.921, -2.079], [1.96, 7.841, -2.079], [0.0, 7.841, -0.693], [0.0, 0.0, -0.693], [0.0, 3.921, -0.693], [3.921, 7.841, -0.693], [3.921, 0.0, -0.693], [3.921, 3.921, -0.693], [0.0, 9.802, 0.693], [0.0, 1.96, 0.693], [0.0, 5.881, 0.693], [3.921, 9.802, 0.693], [3.921, 1.96, 0.693], [3.921, 5.881, 0.693], [1.96, 5.881, 2.079], [1.96, 9.802, 2.079], [1.96, 1.96, 2.079], [5.881, 5.881, 2.079], [5.881, 9.802, 2.079], [5.881, 1.96, 2.079], [1.96, 7.841, 3.465], [1.96, 0.0, 3.465], [1.96, 3.921, 3.465], [5.881, 7.841, 3.465], [5.881, 0.0, 3.465], [5.881, 3.921, 3.465], [3.921, 3.921, 4.852], [3.921, 7.841, 4.852], [3.921, 0.0, 4.852], [7.841, 3.921, 4.852], [7.841, 7.841, 4.852], [7.841, 0.0, 4.852], [3.887, 5.895, 6.282], [3.916, 9.786, 6.204], [3.92, 1.952, 6.261], [7.847, 5.875, 6.248], [7.871, 9.81, 6.231], [7.843, 1.963, 6.214], [5.875, 9.804, 7.558], [5.918, 1.957, 7.622], [2.002, 9.789, 7.626], [5.887, 5.902, 7.64], [1.927, 1.915, 7.627], [1.914, 5.887, 7.723], [5.826, 3.936, 9.006], [5.914, 11.73, 8.963], [1.935, 3.847, 9.045], [6.024, 7.888, 8.989], [1.969, 11.73, 9.035], [1.816, 7.888, 9.092], [3.883, 3.715, 10.491], [3.99, 0.288, 10.366], [0.0, 11.102, 10.329], [7.782, 3.76, 10.455], [7.813, 8.676, 10.544], [4.157, 6.022, 11.311], [5.416, 8.158, 11.367], [2.586, 8.084, 11.532], [3.907, 10.014, 11.521], [6.698, 1.949, 11.707], [4.173, 2.0, 12.044], [7.571, 5.398, 12.165], [2.018, 1.005, 12.588], [1.797, 4.071, 12.399], [1.667, 9.925, 12.823], [7.726, -0.084, 12.571], [0.072, 7.636, 12.659], [2.01, 6.373, 13.119], [5.966, 9.909, 13.108], [3.71, 11.228, 13.69], [5.64, 5.869, 13.383], [4.199, 7.799, 13.404], [3.936, 4.147, 13.795], [5.68, 0.781, 14.063], [6.189, 3.071, 13.994], [0.668, 3.07, 14.193], [2.74, 2.1, 14.691], [0.316, 5.458, 14.651], [0.146, 9.8, 14.603], [6.822, 7.611, 14.741], [3.256, 6.482, 15.092], [0.079, 0.938, 15.194], [4.953, 8.915, 15.368], [2.099, -0.163, 15.441], [2.186, 8.838, 15.904], [6.227, 4.502, 16.218], [2.128, 4.314, 16.256], [6.314, 10.909, 16.458], [3.666, 10.955, 17.044], [4.166, 5.076, 17.589], [0.137, 7.306, 17.888], [0.234, 1.704, 17.682], [4.269, 7.548, 17.742], [3.978, 1.74, 17.619], [2.154, 8.949, 18.487], [2.094, 3.277, 18.631], [6.154, 9.197, 18.402], [6.071, 3.204, 18.474], [2.1, 6.179, 19.324], [2.086, 0.357, 19.16], [6.091, 6.166, 19.402], [6.006, 0.342, 18.807], [0.111, 10.585, 19.932], [0.164, 4.524, 20.01], [4.107, 10.549, 19.894], [4.085, 4.526, 20.123], [0.157, 7.99, 20.393], [0.079, 1.871, 20.362], [4.121, 7.959, 20.352], [4.15, 1.903, 20.342], [2.122, 9.758, 21.386], [2.09, 3.752, 21.558], [6.032, 9.719, 21.48], [6.074, 3.8, 21.552], [2.129, 7.192, 21.826], [2.123, 1.246, 21.884], [6.054, 7.171, 21.898], [6.022, 1.293, 22.015], [0.144, 11.436, 22.522], [0.17, 5.585, 22.583], [4.08, 11.431, 22.518], [4.08, 5.606, 22.554], [0.185, 8.553, 23.392], [0.136, 2.571, 23.524], [4.055, 8.539, 23.405], [4.094, 2.59, 23.528], [2.121, 10.154, 24.003], [2.106, 4.171, 24.131], [6.035, 10.081, 24.109], [6.042, 4.235, 24.117], [2.103, 6.748, 24.414], [2.129, 0.867, 24.541], [6.051, 6.842, 24.503], [6.028, 0.802, 24.602], [0.21, 10.67, 25.693], [0.144, 5.073, 25.555], [4.022, 10.639, 25.707], [4.08, 5.105, 25.501], [0.223, 7.715, 25.946], [0.173, 1.568, 26.052], [4.014, 7.726, 25.952], [4.065, 1.567, 26.093], [2.104, 9.146, 27.36], [2.15, 3.328, 26.674], [6.057, 9.12, 26.991], [6.016, 3.317, 26.673], [2.074, 6.216, 27.376], [2.195, 0.203, 27.636], [6.046, 6.268, 27.447], [5.982, 0.309, 27.581], [0.115, 10.52, 28.364], [0.126, 4.674, 28.141], [4.167, 10.373, 28.43], [4.088, 4.685, 28.023]]}}, {"contact_face": "(100)", "contact_strains_percent": [-1.6, -6.0], "area_angstrom2": 61.5, "formula": "Ge35Rh41Sb17Si40", "electron_barrier_eV": 0.75, "hole_barrier_eV": 0.29, "interface_energy_J_per_m2": -0.79, "k_mesh": [4, 4, 1], "largest_force_eV_per_angstrom": 0.069, "relaxation_settled": true, "thickest_mixed_layer_angstrom": 1.9, "contact_atoms": 58, "contact_atoms_over_3.6_angstrom_from_the_semiconductors": 28, "structure_from_the_learned_potential": {"lattice_angstrom": [[7.841, 0.0, 0.0], [0.0, 7.841, 0.0], [-2.065, 3.609, 40.486]], "species": ["Rh", "Rh", "Sb", "Sb", "Sb", "Sb", "Rh", "Rh", "Rh", "Rh", "Si", "Si", "Rh", "Rh", "Si", "Si", "Rh", "Rh", "Sb", "Rh", "Ge", "Ge", "Ge", "Ge", "Si", "Si", "Si", "Si", "Ge", "Ge", "Ge", "Ge", "Si", "Si", "Si", "Si", "Ge", "Ge", "Ge", "Ge", "Si", "Si", "Si", "Si", "Ge", "Ge", "Ge", "Ge", "Si", "Si", "Si", "Si", "Ge", "Ge", "Ge", "Ge", "Si", "Si", "Si", "Si", "Ge", "Ge", "Ge", "Ge", "Si", "Si", "Si", "Si", "Ge", "Ge", "Ge", "Ge", "Si", "Si", "Si", "Si", "Ge", "Ge", "Ge", "Ge", "Si", "Si", "Si", "Si", "Ge", "Ge", "Ge", "Rh", "Si", "Rh", "Rh", "Rh", "Rh", "Si", "Si", "Si", "Rh", "Rh", "Rh", "Sb", "Sb", "Sb", "Sb", "Rh", "Rh", "Rh", "Rh", "Rh", "Rh", "Rh", "Rh", "Sb", "Sb", "Sb", "Sb", "Rh", "Rh", "Rh", "Rh", "Rh", "Rh", "Rh", "Rh", "Sb", "Sb", "Sb", "Sb", "Rh", "Rh", "Rh", "Rh", "Rh", "Rh"], "cartesian_positions_angstrom": [[6.621, 2.036, -16.008], [6.619, 5.934, -15.966], [4.082, 5.952, -15.598], [4.095, 2.025, -15.565], [0.254, 0.074, -15.24], [0.266, 3.976, -15.214], [2.71, 0.076, -14.681], [2.725, 3.981, -14.68], [5.61, 0.097, -14.168], [5.633, 3.952, -14.144], [6.415, 6.002, -13.154], [6.42, 1.961, -13.059], [3.988, 5.952, -12.898], [3.809, 2.028, -12.768], [2.252, 3.872, -12.45], [2.402, 0.066, -12.433], [7.807, 0.076, -12.362], [7.672, 3.955, -12.209], [5.029, 3.99, -11.465], [1.809, 5.87, -11.284], [7.421, 6.085, -10.67], [0.064, 1.934, -10.642], [3.979, 6.715, -10.443], [3.924, 1.388, -10.374], [5.956, 1.907, -9.12], [1.95, 1.918, -9.088], [1.95, 5.906, -9.014], [5.757, 5.956, -8.978], [5.875, 3.89, -7.703], [1.985, 3.898, -7.685], [1.918, 0.01, -7.617], [5.916, 0.048, -7.583], [3.933, 3.914, -6.262], [3.912, 0.01, -6.246], [0.001, 3.922, -6.28], [0.001, 0.001, -6.201], [3.921, 5.881, -4.852], [3.921, 1.96, -4.852], [0.0, 5.881, -4.852], [0.0, 1.96, -4.852], [5.881, 1.96, -3.465], [5.881, 5.881, -3.465], [1.96, 1.96, -3.465], [1.96, 5.881, -3.465], [5.881, 3.921, -2.079], [5.881, 0.0, -2.079], [1.96, 3.921, -2.079], [1.96, 0.0, -2.079], [0.0, 0.0, -0.693], [0.0, 3.921, -0.693], [3.921, 0.0, -0.693], [3.921, 3.921, -0.693], [0.0, 1.96, 0.693], [0.0, 5.881, 0.693], [3.921, 1.96, 0.693], [3.921, 5.881, 0.693], [1.96, 5.881, 2.079], [1.96, 1.96, 2.079], [5.881, 5.881, 2.079], [5.881, 1.96, 2.079], [1.96, 0.0, 3.465], [1.96, 3.921, 3.465], [5.881, 0.0, 3.465], [5.881, 3.921, 3.465], [3.921, 3.921, 4.852], [3.921, 0.0, 4.852], [7.841, 3.921, 4.852], [7.841, 0.0, 4.852], [3.913, 5.884, 6.24], [3.926, 1.955, 6.252], [7.833, 5.88, 6.22], [7.857, 1.958, 6.263], [5.886, 5.862, 7.612], [1.932, 5.906, 7.613], [5.884, 1.923, 7.645], [1.98, 1.971, 7.68], [5.845, 3.903, 8.992], [5.884, 7.788, 9.027], [1.972, 3.975, 9.032], [1.976, 7.829, 9.06], [7.825, 4.007, 10.392], [3.918, 7.551, 10.475], [0.023, 0.018, 10.494], [3.897, 4.192, 10.474], [4.421, 1.96, 11.329], [6.798, 5.847, 11.645], [6.919, 1.981, 11.633], [4.38, 5.872, 12.014], [2.125, 5.758, 12.676], [0.326, 3.985, 12.776], [3.23, 0.459, 12.828], [0.428, 7.435, 12.864], [3.196, 3.421, 12.84], [1.322, 1.842, 13.078], [5.411, 7.799, 13.604], [5.434, 3.64, 13.603], [6.947, 1.78, 14.162], [6.338, 5.706, 14.225], [1.572, 5.588, 14.88], [3.521, 1.708, 15.376], [4.003, 5.665, 15.567], [0.201, 7.639, 15.651], [0.173, 3.635, 15.741], [5.399, 3.495, 15.989], [5.445, -0.021, 16.005], [2.483, 3.624, 16.922], [2.457, 7.625, 16.92], [7.538, 5.66, 17.397], [7.6, 1.686, 17.476], [4.59, 5.639, 18.037], [4.521, 1.716, 17.973], [2.103, 5.635, 18.708], [2.106, 1.706, 18.763], [6.003, 3.642, 18.774], [6.006, 7.63, 18.786], [0.599, 3.688, 19.431], [0.6, 7.576, 19.459], [3.665, 3.665, 20.045], [3.666, 7.602, 20.049], [6.441, 5.631, 20.617], [6.452, 1.716, 20.651], [1.644, 5.633, 21.273], [1.627, 1.717, 21.306], [4.112, 5.637, 21.834], [4.102, 1.714, 21.851], [0.134, 3.685, 21.996], [0.14, 7.588, 22.013], [5.529, 3.671, 22.661], [5.535, 7.599, 22.665], [2.558, 3.685, 23.199], [2.565, 7.587, 23.202], [7.495, 5.634, 23.797], [7.478, 1.719, 23.808]]}, "structure_relaxed_in_r2scan": {"lattice_angstrom": [[7.841, 0.0, 0.0], [0.0, 7.841, 0.0], [-2.087, 3.606, 40.434]], "species": ["Rh", "Rh", "Sb", "Sb", "Sb", "Sb", "Rh", "Rh", "Rh", "Rh", "Si", "Si", "Rh", "Rh", "Si", "Si", "Rh", "Rh", "Sb", "Rh", "Ge", "Ge", "Ge", "Ge", "Si", "Si", "Si", "Si", "Ge", "Ge", "Ge", "Ge", "Si", "Si", "Si", "Si", "Ge", "Ge", "Ge", "Ge", "Si", "Si", "Si", "Si", "Ge", "Ge", "Ge", "Ge", "Si", "Si", "Si", "Si", "Ge", "Ge", "Ge", "Ge", "Si", "Si", "Si", "Si", "Ge", "Ge", "Ge", "Ge", "Si", "Si", "Si", "Si", "Ge", "Ge", "Ge", "Ge", "Si", "Si", "Si", "Si", "Ge", "Ge", "Ge", "Ge", "Si", "Si", "Si", "Si", "Ge", "Ge", "Ge", "Rh", "Si", "Rh", "Rh", "Rh", "Rh", "Si", "Si", "Si", "Rh", "Rh", "Rh", "Sb", "Sb", "Sb", "Sb", "Rh", "Rh", "Rh", "Rh", "Rh", "Rh", "Rh", "Rh", "Sb", "Sb", "Sb", "Sb", "Rh", "Rh", "Rh", "Rh", "Rh", "Rh", "Rh", "Rh", "Sb", "Sb", "Sb", "Sb", "Rh", "Rh", "Rh", "Rh", "Rh", "Rh"], "cartesian_positions_angstrom": [[6.62, 2.039, -15.997], [6.639, 5.921, -15.968], [4.11, 5.96, -15.61], [4.099, 2.013, -15.602], [0.273, 0.068, -15.26], [0.282, 3.969, -15.225], [2.725, 0.074, -14.669], [2.748, 3.972, -14.708], [5.636, 0.089, -14.203], [5.64, 3.956, -14.127], [6.398, 6.009, -13.129], [6.391, 1.952, -13.073], [3.981, 5.956, -12.914], [3.803, 2.019, -12.77], [2.238, 3.855, -12.504], [2.417, 0.03, -12.432], [7.823, 0.08, -12.387], [7.667, 3.916, -12.205], [4.988, 3.992, -11.457], [1.817, 5.803, -11.278], [7.435, 6.062, -10.694], [0.062, 1.912, -10.638], [3.973, 6.699, -10.411], [3.919, 1.362, -10.364], [5.949, 1.902, -9.117], [1.946, 1.91, -9.081], [1.994, 5.9, -8.998], [5.785, 5.963, -8.969], [5.879, 3.889, -7.706], [1.977, 3.89, -7.683], [1.903, 0.005, -7.614], [5.909, 0.053, -7.577], [3.93, 3.911, -6.264], [3.901, 0.01, -6.244], [0.002, 3.922, -6.279], [-0.002, 0.001, -6.196], [3.921, 5.881, -4.852], [3.921, 1.96, -4.852], [0.0, 5.881, -4.852], [0.0, 1.96, -4.852], [5.881, 1.96, -3.465], [5.881, 5.881, -3.465], [1.96, 1.96, -3.465], [1.96, 5.881, -3.465], [5.881, 3.921, -2.079], [5.881, 0.0, -2.079], [1.96, 3.921, -2.079], [1.96, 0.0, -2.079], [0.0, 0.0, -0.693], [0.0, 3.921, -0.693], [3.921, 0.0, -0.693], [3.921, 3.921, -0.693], [0.0, 1.96, 0.693], [0.0, 5.881, 0.693], [3.921, 1.96, 0.693], [3.921, 5.881, 0.693], [1.96, 5.881, 2.079], [1.96, 1.96, 2.079], [5.881, 5.881, 2.079], [5.881, 1.96, 2.079], [1.96, 0.0, 3.465], [1.96, 3.921, 3.465], [5.881, 0.0, 3.465], [5.881, 3.921, 3.465], [3.921, 3.921, 4.852], [3.921, 0.0, 4.852], [7.841, 3.921, 4.852], [7.841, 0.0, 4.852], [3.9, 5.887, 6.241], [3.92, 1.956, 6.252], [7.818, 5.879, 6.222], [7.861, 1.962, 6.263], [5.868, 5.863, 7.617], [1.92, 5.909, 7.609], [5.888, 1.928, 7.638], [1.982, 1.978, 7.683], [5.846, 3.89, 9.013], [5.879, 7.804, 9.033], [1.974, 3.987, 9.04], [1.955, 7.833, 9.058], [7.839, 4.056, 10.412], [3.903, 7.544, 10.442], [0.024, 0.016, 10.516], [3.906, 4.278, 10.455], [4.535, 1.948, 11.34], [6.82, 5.868, 11.652], [6.988, 2.009, 11.62], [4.358, 5.927, 12.014], [2.123, 5.778, 12.724], [0.393, 3.967, 12.835], [3.279, 0.529, 12.823], [0.456, 7.446, 12.942], [3.251, 3.439, 12.701], [1.336, 1.844, 13.093], [5.406, 7.784, 13.63], [5.41, 3.631, 13.601], [6.901, 1.778, 14.167], [6.342, 5.69, 14.206], [1.534, 5.595, 14.911], [3.548, 1.643, 15.439], [3.975, 5.662, 15.603], [0.212, 7.652, 15.698], [0.152, 3.625, 15.771], [5.359, 3.504, 15.955], [5.469, -0.082, 16.028], [2.498, 3.643, 16.897], [2.474, 7.574, 16.946], [7.545, 5.646, 17.408], [7.577, 1.692, 17.479], [4.622, 5.628, 18.061], [4.519, 1.704, 17.972], [2.113, 5.61, 18.717], [2.088, 1.707, 18.736], [5.995, 3.616, 18.797], [5.998, 7.638, 18.827], [0.588, 3.682, 19.428], [0.596, 7.563, 19.441], [3.649, 3.659, 20.005], [3.634, 7.588, 19.989], [6.473, 5.616, 20.598], [6.503, 1.71, 20.664], [1.659, 5.623, 21.273], [1.653, 1.707, 21.281], [4.138, 5.632, 21.776], [4.134, 1.697, 21.792], [0.161, 3.672, 21.996], [0.171, 7.58, 22.005], [5.543, 3.665, 22.609], [5.558, 7.583, 22.62], [2.604, 3.671, 23.137], [2.606, 7.591, 23.14], [7.47, 5.621, 23.79], [7.489, 1.712, 23.796]]}}, {"contact_face": "(010)", "contact_strains_percent": [1.4, -1.6], "area_angstrom2": 92.2, "formula": "Ge55Rh58Sb26Si60", "electron_barrier_eV": 0.81, "hole_barrier_eV": 0.22, "interface_energy_J_per_m2": -0.16, "depth_of_the_deepest_atom_whose_bonding_differs_from_the_bulks_angstrom": 4.1, "k_mesh": [4, 2, 1], "largest_force_eV_per_angstrom": 0.064, "relaxation_settled": true, "thickest_mixed_layer_angstrom": 3.0, "contact_atoms": 84, "contact_atoms_over_3.6_angstrom_from_the_semiconductors": 42, "structure_from_the_learned_potential": {"lattice_angstrom": [[7.841, 0.0, 0.0], [0.0, 11.762, 0.0], [3.492, -1.83, 40.911]], "species": ["Sb", "Sb", "Sb", "Rh", "Sb", "Rh", "Rh", "Rh", "Rh", "Rh", "Rh", "Rh", "Rh", "Si", "Si", "Sb", "Rh", "Sb", "Si", "Rh", "Si", "Si", "Rh", "Rh", "Rh", "Rh", "Si", "Ge", "Rh", "Ge", "Ge", "Ge", "Rh", "Ge", "Ge", "Si", "Si", "Si", "Si", "Si", "Si", "Ge", "Ge", "Ge", "Ge", "Ge", "Ge", "Si", "Si", "Si", "Si", "Si", "Si", "Ge", "Ge", "Ge", "Ge", "Ge", "Ge", "Si", "Si", "Si", "Si", "Si", "Si", "Ge", "Ge", "Ge", "Ge", "Ge", "Ge", "Si", "Si", "Si", "Si", "Si", "Si", "Ge", "Ge", "Ge", "Ge", "Ge", "Ge", "Si", "Si", "Si", "Si", "Si", "Si", "Ge", "Ge", "Ge", "Ge", "Ge", "Ge", "Si", "Si", "Si", "Si", "Si", "Si", "Ge", "Ge", "Ge", "Ge", "Ge", "Ge", "Si", "Si", "Si", "Si", "Si", "Si", "Ge", "Ge", "Ge", "Ge", "Ge", "Ge", "Si", "Si", "Si", "Si", "Si", "Si", "Ge", "Ge", "Si", "Ge", "Ge", "Rh", "Rh", "Ge", "Ge", "Rh", "Rh", "Rh", "Si", "Si", "Rh", "Rh", "Si", "Si", "Si", "Rh", "Ge", "Sb", "Rh", "Sb", "Rh", "Rh", "Rh", "Sb", "Sb", "Rh", "Rh", "Rh", "Sb", "Rh", "Rh", "Sb", "Sb", "Sb", "Sb", "Sb", "Rh", "Rh", "Rh", "Rh", "Rh", "Rh", "Sb", "Sb", "Rh", "Rh", "Rh", "Rh", "Sb", "Sb", "Sb", "Sb", "Rh", "Rh", "Rh", "Rh", "Rh", "Rh", "Sb", "Sb", "Rh", "Rh", "Rh", "Rh", "Rh", "Rh", "Sb", "Sb", "Rh", "Rh"], "cartesian_positions_angstrom": [[5.101, 6.218, -15.175], [5.227, 0.318, -15.234], [3.07, 3.438, -15.121], [2.772, 11.316, -15.108], [3.124, 8.765, -15.04], [0.648, 8.052, -15.012], [0.16, 4.728, -14.938], [0.911, 2.003, -15.176], [5.591, 2.923, -14.793], [7.667, 11.055, -14.581], [2.582, 5.987, -14.286], [5.202, 9.814, -13.957], [6.756, 6.772, -13.32], [7.292, 9.147, -13.201], [6.432, 4.44, -13.223], [1.654, 0.606, -13.066], [1.746, 9.644, -12.78], [1.462, 4.277, -12.419], [1.304, 7.196, -12.55], [4.192, 4.127, -12.28], [5.044, 2.014, -12.731], [6.378, -0.104, -12.614], [7.425, 2.116, -12.588], [3.893, 7.594, -12.246], [3.982, 0.021, -12.167], [5.806, 9.824, -11.233], [3.479, 9.659, -11.153], [6.094, 7.48, -11.14], [7.881, 5.893, -10.805], [6.434, 3.769, -10.834], [0.316, 10.216, -10.65], [3.94, 5.816, -10.454], [1.818, 8.262, -10.26], [0.054, 1.16, -10.32], [3.917, 1.821, -10.456], [1.81, 5.884, -9.277], [6.051, 5.888, -9.08], [1.957, 1.975, -9.075], [5.912, 1.93, -9.043], [5.265, 9.823, -8.918], [2.82, 9.807, -8.727], [1.944, 7.769, -7.669], [1.934, 3.982, -7.715], [5.85, 7.837, -7.636], [2.043, 11.803, -7.633], [5.892, 3.911, -7.613], [5.836, 11.748, -7.584], [3.928, 0.028, -6.178], [3.894, 3.93, -6.276], [3.908, 7.807, -6.257], [0.021, -0.02, -6.283], [0.015, 3.922, -6.25], [-0.014, 7.865, -6.28], [3.921, 1.96, -4.852], [3.921, 5.881, -4.852], [3.921, 9.802, -4.852], [0.0, 1.96, -4.852], [0.0, 5.881, -4.852], [0.0, 9.802, -4.852], [5.881, 9.802, -3.465], [5.881, 1.96, -3.465], [5.881, 5.881, -3.465], [1.96, 9.802, -3.465], [1.96, 1.96, -3.465], [1.96, 5.881, -3.465], [5.881, 0.0, -2.079], [5.881, 3.921, -2.079], [5.881, 7.841, -2.079], [1.96, 0.0, -2.079], [1.96, 3.921, -2.079], [1.96, 7.841, -2.079], [0.0, 7.841, -0.693], [0.0, 0.0, -0.693], [0.0, 3.921, -0.693], [3.921, 7.841, -0.693], [3.921, 0.0, -0.693], [3.921, 3.921, -0.693], [0.0, 9.802, 0.693], [0.0, 1.96, 0.693], [0.0, 5.881, 0.693], [3.921, 9.802, 0.693], [3.921, 1.96, 0.693], [3.921, 5.881, 0.693], [1.96, 5.881, 2.079], [1.96, 9.802, 2.079], [1.96, 1.96, 2.079], [5.881, 5.881, 2.079], [5.881, 9.802, 2.079], [5.881, 1.96, 2.079], [1.96, 7.841, 3.465], [1.96, 0.0, 3.465], [1.96, 3.921, 3.465], [5.881, 7.841, 3.465], [5.881, 0.0, 3.465], [5.881, 3.921, 3.465], [3.921, 3.921, 4.852], [3.921, 7.841, 4.852], [3.921, 0.0, 4.852], [7.841, 3.921, 4.852], [7.841, 7.841, 4.852], [7.841, 0.0, 4.852], [3.922, 5.881, 6.275], [3.891, 9.786, 6.23], [3.916, 1.973, 6.264], [7.846, 5.876, 6.263], [7.884, 9.79, 6.204], [7.837, 1.974, 6.244], [5.905, 9.732, 7.504], [5.89, 1.94, 7.653], [5.894, 5.866, 7.672], [1.953, 5.896, 7.696], [1.937, 2.055, 7.662], [1.947, 9.761, 7.672], [5.871, 11.624, 8.888], [5.995, 7.886, 8.983], [1.862, 0.039, 8.948], [5.93, 3.885, 9.079], [1.923, 7.822, 9.164], [1.926, 3.98, 9.164], [3.871, 11.658, 10.208], [4.035, 7.885, 10.343], [7.757, -0.033, 10.35], [3.951, 3.996, 10.517], [7.789, 7.772, 10.645], [-0.036, 4.158, 10.657], [4.933, 6.014, 11.56], [4.603, 1.765, 11.422], [7.074, 1.887, 11.482], [3.82, 9.822, 11.703], [5.629, 10.717, 13.151], [7.433, 5.976, 12.16], [-0.431, 8.815, 12.728], [1.963, 5.304, 12.807], [1.952, 1.39, 12.851], [0.06, 11.586, 12.675], [3.441, 3.308, 12.889], [0.283, 3.362, 13.031], [1.716, 9.931, 12.93], [5.753, 4.032, 13.685], [5.843, 1.64, 13.624], [4.099, 5.829, 13.889], [5.922, 7.318, 13.807], [0.092, 5.338, 14.636], [0.139, 1.416, 14.724], [1.909, 11.436, 14.861], [7.712, 9.987, 14.939], [2.412, 7.098, 15.623], [2.129, 4.354, 15.323], [3.632, 1.776, 15.302], [7.718, 7.534, 15.288], [7.028, 3.402, 15.668], [4.962, 7.55, 15.992], [4.358, 10.125, 15.498], [4.886, 4.898, 16.3], [1.129, 1.55, 16.898], [6.491, 9.809, 17.117], [3.019, 8.952, 17.561], [1.122, 10.706, 17.486], [4.125, 0.146, 17.45], [3.506, 3.126, 17.621], [6.415, 1.426, 17.53], [0.916, 4.172, 17.631], [6.99, 7.208, 17.674], [4.942, 4.453, 19.574], [4.997, 10.292, 19.428], [7.324, 5.461, 19.546], [7.33, -0.249, 19.445], [5.233, 7.731, 19.488], [5.164, 1.868, 19.69], [2.371, 4.809, 19.692], [2.46, 10.701, 19.714], [2.661, 7.339, 19.539], [2.603, 1.509, 19.544], [0.408, 8.684, 19.412], [0.256, 2.582, 19.634], [4.171, 5.913, 21.72], [4.21, -0.002, 21.641], [6.606, 7.061, 21.595], [6.683, 1.12, 21.633], [0.982, 4.139, 21.74], [1.065, 9.855, 21.735], [6.269, 3.732, 21.714], [6.358, 9.656, 21.602], [3.402, 2.979, 21.702], [3.526, 8.786, 21.669], [1.333, 6.751, 21.713], [1.376, 0.709, 21.724], [4.952, 4.419, 23.94], [5.002, 10.316, 23.728], [7.276, 5.526, 23.758], [7.334, -0.234, 23.815], [5.262, 7.716, 23.699], [5.216, 1.874, 23.609], [2.431, 4.786, 23.831], [2.471, 10.623, 23.743], [2.703, 7.392, 23.94], [2.691, 1.473, 23.849], [0.328, 8.352, 23.863], [0.322, 2.62, 23.818]]}, "structure_relaxed_in_r2scan": {"lattice_angstrom": [[7.841, 0.0, 0.0], [0.0, 11.762, 0.0], [3.452, -1.858, 40.904]], "species": ["Sb", "Sb", "Sb", "Rh", "Sb", "Rh", "Rh", "Rh", "Rh", "Rh", "Rh", "Rh", "Rh", "Si", "Si", "Sb", "Rh", "Sb", "Si", "Rh", "Si", "Si", "Rh", "Rh", "Rh", "Rh", "Si", "Ge", "Rh", "Ge", "Ge", "Ge", "Rh", "Ge", "Ge", "Si", "Si", "Si", "Si", "Si", "Si", "Ge", "Ge", "Ge", "Ge", "Ge", "Ge", "Si", "Si", "Si", "Si", "Si", "Si", "Ge", "Ge", "Ge", "Ge", "Ge", "Ge", "Si", "Si", "Si", "Si", "Si", "Si", "Ge", "Ge", "Ge", "Ge", "Ge", "Ge", "Si", "Si", "Si", "Si", "Si", "Si", "Ge", "Ge", "Ge", "Ge", "Ge", "Ge", "Si", "Si", "Si", "Si", "Si", "Si", "Ge", "Ge", "Ge", "Ge", "Ge", "Ge", "Si", "Si", "Si", "Si", "Si", "Si", "Ge", "Ge", "Ge", "Ge", "Ge", "Ge", "Si", "Si", "Si", "Si", "Si", "Si", "Ge", "Ge", "Ge", "Ge", "Ge", "Ge", "Si", "Si", "Si", "Si", "Si", "Si", "Ge", "Ge", "Si", "Ge", "Ge", "Rh", "Rh", "Ge", "Ge", "Rh", "Rh", "Rh", "Si", "Si", "Rh", "Rh", "Si", "Si", "Si", "Rh", "Ge", "Sb", "Rh", "Sb", "Rh", "Rh", "Rh", "Sb", "Sb", "Rh", "Rh", "Rh", "Sb", "Rh", "Rh", "Sb", "Sb", "Sb", "Sb", "Sb", "Rh", "Rh", "Rh", "Rh", "Rh", "Rh", "Sb", "Sb", "Rh", "Rh", "Rh", "Rh", "Sb", "Sb", "Sb", "Sb", "Rh", "Rh", "Rh", "Rh", "Rh", "Rh", "Sb", "Sb", "Rh", "Rh", "Rh", "Rh", "Rh", "Rh", "Sb", "Sb", "Rh", "Rh"], "cartesian_positions_angstrom": [[5.167, 6.287, -15.222], [5.195, 0.261, -15.206], [3.158, 3.452, -15.112], [2.737, 11.281, -15.118], [3.11, 8.744, -15.035], [0.651, 8.055, -15.023], [0.098, 4.796, -14.988], [0.97, 2.073, -15.14], [5.692, 2.836, -14.841], [7.623, 11.123, -14.458], [2.604, 6.041, -14.341], [5.17, 9.772, -13.895], [6.738, 6.772, -13.303], [7.287, 9.131, -13.247], [6.449, 4.398, -13.27], [1.702, 0.619, -13.082], [1.704, 9.622, -12.746], [1.478, 4.324, -12.494], [1.302, 7.181, -12.578], [4.191, 4.152, -12.329], [5.046, 2.031, -12.737], [6.366, -0.115, -12.524], [7.422, 2.088, -12.651], [3.93, 7.618, -12.285], [3.993, 0.036, -12.123], [5.776, 9.763, -11.215], [3.453, 9.659, -11.149], [6.095, 7.444, -11.109], [7.909, 5.891, -10.815], [6.452, 3.756, -10.888], [0.288, 10.211, -10.601], [3.92, 5.824, -10.481], [1.815, 8.252, -10.27], [0.026, 1.181, -10.331], [3.916, 1.821, -10.435], [1.802, 5.869, -9.263], [6.068, 5.876, -9.089], [1.936, 1.997, -9.076], [5.908, 1.933, -9.029], [5.261, 9.807, -8.896], [2.823, 9.801, -8.713], [1.957, 7.796, -7.663], [1.933, 3.994, -7.703], [5.855, 7.818, -7.634], [2.048, 11.807, -7.647], [5.894, 3.914, -7.614], [5.838, 11.74, -7.587], [3.931, 0.026, -6.175], [3.899, 3.932, -6.271], [3.925, 7.799, -6.24], [0.026, -0.014, -6.28], [0.014, 3.924, -6.241], [-0.015, 7.859, -6.269], [3.921, 1.96, -4.852], [3.921, 5.881, -4.852], [3.921, 9.802, -4.852], [0.0, 1.96, -4.852], [0.0, 5.881, -4.852], [0.0, 9.802, -4.852], [5.881, 9.802, -3.465], [5.881, 1.96, -3.465], [5.881, 5.881, -3.465], [1.96, 9.802, -3.465], [1.96, 1.96, -3.465], [1.96, 5.881, -3.465], [5.881, 0.0, -2.079], [5.881, 3.921, -2.079], [5.881, 7.841, -2.079], [1.96, 0.0, -2.079], [1.96, 3.921, -2.079], [1.96, 7.841, -2.079], [0.0, 7.841, -0.693], [0.0, 0.0, -0.693], [0.0, 3.921, -0.693], [3.921, 7.841, -0.693], [3.921, 0.0, -0.693], [3.921, 3.921, -0.693], [0.0, 9.802, 0.693], [0.0, 1.96, 0.693], [0.0, 5.881, 0.693], [3.921, 9.802, 0.693], [3.921, 1.96, 0.693], [3.921, 5.881, 0.693], [1.96, 5.881, 2.079], [1.96, 9.802, 2.079], [1.96, 1.96, 2.079], [5.881, 5.881, 2.079], [5.881, 9.802, 2.079], [5.881, 1.96, 2.079], [1.96, 7.841, 3.465], [1.96, 0.0, 3.465], [1.96, 3.921, 3.465], [5.881, 7.841, 3.465], [5.881, 0.0, 3.465], [5.881, 3.921, 3.465], [3.921, 3.921, 4.852], [3.921, 7.841, 4.852], [3.921, 0.0, 4.852], [7.841, 3.921, 4.852], [7.841, 7.841, 4.852], [7.841, 0.0, 4.852], [3.916, 5.88, 6.268], [3.898, 9.784, 6.232], [3.92, 1.971, 6.268], [7.846, 5.878, 6.258], [7.888, 9.789, 6.202], [7.847, 1.969, 6.235], [5.914, 9.722, 7.51], [5.909, 1.919, 7.642], [5.89, 5.863, 7.658], [1.95, 5.896, 7.683], [1.937, 2.033, 7.659], [1.952, 9.755, 7.662], [5.893, 11.615, 8.894], [6.006, 7.869, 8.992], [1.878, 0.02, 8.943], [5.932, 3.869, 9.063], [1.92, 7.82, 9.152], [1.904, 3.975, 9.138], [3.886, 11.665, 10.196], [4.031, 7.894, 10.34], [7.792, -0.047, 10.363], [3.935, 3.985, 10.473], [7.808, 7.729, 10.638], [-0.042, 4.153, 10.64], [4.877, 5.978, 11.541], [4.637, 1.772, 11.422], [7.118, 1.891, 11.469], [3.856, 9.831, 11.707], [5.638, 10.779, 13.164], [7.373, 5.959, 12.209], [-0.418, 8.819, 12.72], [1.973, 5.341, 12.808], [2.043, 1.401, 12.821], [0.082, 11.6, 12.717], [3.521, 3.379, 12.877], [0.38, 3.358, 13.019], [1.762, 9.994, 12.946], [5.821, 4.107, 13.664], [5.887, 1.703, 13.617], [4.108, 5.899, 13.912], [5.921, 7.38, 13.801], [0.099, 5.372, 14.624], [0.198, 1.483, 14.675], [1.918, 11.47, 14.878], [7.718, 10.005, 14.935], [2.393, 7.14, 15.63], [2.126, 4.392, 15.296], [3.69, 1.811, 15.264], [7.689, 7.549, 15.318], [7.087, 3.446, 15.659], [4.95, 7.591, 15.96], [4.37, 10.146, 15.488], [4.911, 4.897, 16.279], [1.107, 1.601, 16.866], [6.458, 9.808, 17.127], [3.029, 8.97, 17.564], [1.108, 10.71, 17.479], [4.019, 0.218, 17.422], [3.472, 3.17, 17.574], [6.427, 1.337, 17.509], [0.903, 4.211, 17.628], [6.912, 7.223, 17.699], [4.91, 4.404, 19.576], [4.946, 10.313, 19.435], [7.271, 5.446, 19.553], [7.277, -0.284, 19.437], [5.235, 7.774, 19.567], [5.145, 1.839, 19.629], [2.354, 4.843, 19.665], [2.426, 10.706, 19.706], [2.668, 7.364, 19.544], [2.59, 1.507, 19.544], [0.378, 8.666, 19.46], [0.254, 2.577, 19.591], [4.216, 5.943, 21.69], [4.194, 0.035, 21.653], [6.646, 7.092, 21.606], [6.627, 1.105, 21.631], [0.954, 4.129, 21.699], [1.02, 9.91, 21.763], [6.276, 3.679, 21.675], [6.318, 9.68, 21.638], [3.369, 2.991, 21.662], [3.448, 8.856, 21.713], [1.343, 6.726, 21.691], [1.305, 0.733, 21.71], [4.932, 4.418, 23.843], [4.919, 10.303, 23.739], [7.254, 5.506, 23.757], [7.268, -0.269, 23.855], [5.259, 7.71, 23.695], [5.22, 1.886, 23.65], [2.422, 4.785, 23.755], [2.4, 10.696, 23.804], [2.71, 7.358, 23.878], [2.701, 1.5, 23.78], [0.328, 8.327, 23.856], [0.347, 2.607, 23.856]]}}], "notes_on_the_results": {"notes": ["in all of its cells the two crystals have mixed, so the interface isn't abrupt: the barrier there is that of the mixed layer found, and not of the contact's own crystal and face, and the interface energy includes the heat of that reaction, as far as this thin cell and short search let it go", "the search could add or remove atoms at the chemical potentials given, as if from a reservoir, and the interface energy includes what that gained; had the two crystals been their only source, with pure elements left over, the same cells would give −0.38 J/m², or less if those elements reacted in turn"]}, "run_times": ["structure search with the learned potential PET-MAD, 5 runs (133 to 220 atoms): 511 to 1,302 s each on 16 vCPUs (AMD EPYC, Intel Xeon).", "r²SCAN relaxation in our DFT code (220 atoms): 344 s on 60 vCPUs (Intel Xeon).", "r²SCAN single point in our DFT code (220 atoms): 1,094 s on 60 vCPUs (Intel Xeon).", "r²SCAN relaxation in our DFT code, 2 runs (133 to 199 atoms): 155 to 348 s each on 16 vCPUs (AMD EPYC).", "r²SCAN single point in our DFT code (133 atoms): 152 s on 16 vCPUs (AMD EPYC).", "r²SCAN single point in our DFT code (199 atoms): 222 s on 60 vCPUs (Intel Xeon)."]}